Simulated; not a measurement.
{"property": "capture of carriers at a defect's level", "host": "wurtzite ZnO", "formula": "ZnO", "space_group": "P6_3mc", "defect": "N on a site of O next to a vacancy of Zn", "symbol": "N_O–v_Zn", "level": "(+1/0)", "series": ["Capture at the levels of N_O–v_Zn in wurtzite ZnO", "Capture at the (+1/0) level of N_O in wurtzite ZnO, alone and with a neighbouring defect", "Capture at the (+1/0) level of v_Zn in wurtzite ZnO, alone and with a neighbouring defect"], "method": "Every value is calculated by DFT, and not measured, in our plane-wave PAW DFT code. Each is under its method's name: the screened hybrid HSE06; DD-r²SCAN, which is r²SCAN with a share of 1/ε∞ = 0.229 of unscreened exact exchange; the middle-range hybrid HISS; or plain r²SCAN, whose gap is too narrow. The cell has 140 sites, on r²SCAN's lattice, with one mean-value k-point and smooth cutoffs centred on 510 eV (HSE06 and HISS) and 540 eV (DD-r²SCAN and r²SCAN). Each charge's start came from a search of many sites, shapes and spins in r²SCAN and HSE06, on an earlier build. HSE06 relaxed those starts. To find two states that a downhill path joins, one charge's structure is then given the other charge and relaxed. Each method relaxed both states at those spins, and followed each along the line through the minima, with closed shells kept unpolarised. Lower electronic states were searched for at both minima's structures, and not at the other points. The points take a looser SCF tolerance than the default, which moved a test's energy by under 0.2 meV. Where the carrier leaves its orbital on the defect, the difference of the two curves is extended as a straight line. Levels have Kumagai and Oba's correction (Phys. Rev. B 89, 195205), and count from that method's own band edges. The ions beyond the cell are added, as a second vibration that a point charge displaces, to the relaxation energies, Huang–Rhys factors, light, barriers and cross-sections. Cross-sections follow Alkauskas, Yan and Van de Walle (Phys. Rev. B 90, 075202), on each method's anharmonic curves. All take HSE06's electron–phonon coupling with the bands within 26 meV of the edge, uncorrected for the cell's charge, and a point charge's Sommerfeld factor at HSE06's harmonic mean mass. That analysis is by our own code. There is no spin–orbit coupling, dispersion term, vibrational entropy or narrowing of the gap by vibrations.", "lab_check": {"result": "This kind missed most of the marks that were set before it was compared with measurements. Only its levels passed. The figures are HSE06's, mostly for Si, Ge and GaN, and no gate oxide or silicon nitride was checked.", "levels": "Passed in HSE06 and DD-r²SCAN, and missed in the other two. 55 of 57 were found, and missed by 0.13 eV on average (10% of the gap), and by up to 0.67. DD-r²SCAN's missed by 0.13, HISS's by 0.18 and r²SCAN's by 0.28. Differences within a host missed by 0.14 eV, which is 90% of their mean size, though those over 0.2 eV had the right sign in 93% of pairs. The only three in oxides (Ga₂O₃ and ZnO) were all about 0.4 eV too shallow (34 to 71% of their depth). HSE06's gaps of GaN and AlN are 8% too narrow, and the other hybrids' 5 to 16% too wide. Oxides' gaps may be further off.", "relaxation_energies": "Missed. 20 were too large by 0.17 eV on average (53% of the measured mean), as an offset and not a factor, and the other hybrids' were larger still. In GaN about 0.07 eV of that comes from how the measured ones are defined. Changes within a host were good to 28%, and those over 0.1 eV had the right sign in 96% of pairs. Ten phonon energies were 37% too low, largely as they leave out the ions beyond the cell.", "light": "Missed. All 16 energies were too low, by 0.45 eV on average (17%; DD-r²SCAN's missed by 12% and HISS's by 11%) and by up to 1.3 in ZnO, though changes over 0.2 eV within a host all had the right sign. Ten widths in GaN were within 11% on average, but their order was unreliable.", "cross_sections": "Missed badly. 30 of 44 got a value. The 16 that release under three times their relaxation energy were off by a median factor of 10, and by up to 10⁵. The other 14 were off by a median factor of about 6,000, and by up to 10¹⁰ or more, nearly all too low, as were all 7 at attractive centres.", "barriers": "Missed. The cross-sections' own had a value for only 11, which missed by 0.02 eV on average, or as much as their size. Of the 16 classical barriers on the curves, 8 were under 0.1 eV, and the rest were 0.12 to 2.3 eV. So a high barrier or a small cross-section here doesn't show that the real capture is slow."}, "known_error": "A random sample, of 69 levels of 25 defects, was repeated in HSE06 in a cell about twice as large, at one k-point. In gaps over 2 eV the levels moved by 0.3% of the gap on average, the relaxation energies by 1.5% of their mean and the barriers by 5% of theirs. In narrower gaps those were 1.3%, 7% and 27%, the last mostly in a few cases. Cross-sections typically moved under twofold, but at worst by over 10⁵ (in Ge). By the later, fuller set of those repeats, about one in nine distances between the minima, and one in seven Huang–Rhys factors, moved by 10% or more. Searching 26 crossings in all coordinates changed their barriers by about 20% of their mean, and lowered 5 by over 0.1 eV. In a small cell, VASP's HSE06 repeated 172 sums of the two relaxation energies to 0.3% of their mean in the wider gaps, and to 0.5% in the narrower. In one more it ended in another electronic state, and was 55% higher. A barrier that rests on an extended curve is rough. Searching 61 defects again, with three times the random moves, found a lower state at 7 of their 183 stable charges (4%).", "definitions": "Q is the mass-weighted distance along the straight line from the higher charge's minimum (x = 0) to the lower's (x = 1). A charge's relaxation energy is its energy at the other's structure above its own minimum. Its phonon energy is from the cell's curvature along Q about that minimum, and its Huang–Rhys factor counts the phonons in its relaxation. A barrier on the curves is the least classical energy at which the two states meet, with the carrier at its band's edge. Tunnelling or a crossing off the line can make a real activation energy far lower, and a repulsive centre's field adds to it. Marcus's is (released − λ)²/4λ, for the mean relaxation energy λ, where the two are within twofold. A capture is inverted if it releases more than the final charge's relaxation energy. Light's energies are vertical ones, between the level and that band's edge. They're given where they lie in the gap and both charges keep the carrier on the defect, and don't show that it glows. A width is at half height, for a Gaussian. It takes one vibration along the line for all those in the cell, and so is narrower than they would give wherever soft and stiff ones both take part. A cross-section is for direct capture by many phonons alone, into one final structure, and is the coefficient over √(3kT/m), with the density-of-states mass. It leaves out capture through excited or hydrogen-like states, other vibrations, Auger capture and light, so a real one can be far larger. The carrier is taken to be in its band, though many oxides trap holes by themselves. A host's atom between the sites, with an empty site beside it, has sometimes just swung aside by about 1 Å, with its bonds whole. A small v is a vacancy.", "notes_with_values_in_HSE06_unless_they_name_another_method": ["Some of these results are doubtful; see the notes after them."], "band_gap_eV": {"HSE06": 2.54, "DD-r²SCAN": 3.35, "HISS": 3.46, "r²SCAN": 1.26}, "level_above_valence_band_eV": {"HSE06": 1.9, "DD-r²SCAN": 2.38, "HISS": 2.42, "r²SCAN": 0.93}, "distance_between_the_minima_u½Å": {"HSE06": 3.52, "DD-r²SCAN": 3.41, "HISS": 3.41, "r²SCAN": 3.36}, "longest_move_of_an_atom_Å": {"HSE06": 0.23, "DD-r²SCAN": 0.2, "HISS": 0.2, "r²SCAN": 0.2}, "part_of_each_relaxation_energy_from_ions_beyond_the_cell_eV": 0.21, "states": [{"charge": 1, "net_spin_μB": 2, "structure_in_HSE06": "One N lies 0.95 Å from a 4-fold site of O, with 1 O at 1.23 Å and 2 Zn at 2.19 to 2.22 Å. One O lies between the sites, with 1 N at 1.23 Å, 4 Zn at 2.34 to 2.95 Å and 2 O at 2.83 to 2.94 Å. A 4-fold site of Zn is empty, 1.53 Å from the N and 1.42 Å from the O. A 4-fold site of O is empty, 2.33 Å from the N and 1.10 Å from the O. The two empty sites are 1.97 Å apart. Those two atoms are 1.23 Å apart.", "relaxation_energy_eV": {"HSE06": 1.31, "DD-r²SCAN": 1.38, "HISS": 1.49, "r²SCAN": 0.97}, "phonon_energy_meV": {"HSE06": 28, "DD-r²SCAN": 29, "HISS": 30, "r²SCAN": 26}, "Huang_Rhys_factor": {"HSE06": 43.0, "DD-r²SCAN": 43.0, "HISS": 45.0, "r²SCAN": 32.0}}, {"charge": 0, "net_spin_μB": 1, "structure_in_HSE06": "One N lies 0.99 Å from a 4-fold site of O, with 1 O at 1.36 Å and 2 Zn at 1.99 Å. One O lies between the sites, with 1 N at 1.36 Å and 2 Zn at 2.06 to 2.07 Å. A 4-fold site of Zn is empty, 1.67 Å from the N and 1.63 Å from the O. A 4-fold site of O is empty, 2.36 Å from the N and 1.04 Å from the O. The two empty sites are 1.97 Å apart. Those two atoms are 1.36 Å apart.", "relaxation_is_a_rough_one_from_an_extended_curve_in": "HSE06, DD-r²SCAN, HISS and r²SCAN", "relaxation_energy_eV": {"HSE06": 1.49, "DD-r²SCAN": 1.57, "HISS": 1.69, "r²SCAN": 1.24}, "phonon_energy_meV": {"HSE06": 33, "DD-r²SCAN": 34, "HISS": 36, "r²SCAN": 31}, "Huang_Rhys_factor": {"HSE06": 42.0, "DD-r²SCAN": 43.0, "HISS": 44.0, "r²SCAN": 37.0}}], "electron_capture": {"reaction": "N_O–v_Zn(+1) + e⁻ → N_O–v_Zn(0)", "centre": "attractive", "energy_released_eV": {"HSE06": 0.64, "DD-r²SCAN": 0.97, "HISS": 1.04, "r²SCAN": 0.32}, "barrier_rests_on_an_extended_curve_in": "DD-r²SCAN, HISS and r²SCAN", "barrier_on_the_curves_eV": {"DD-r²SCAN": 0.06, "HISS": 0.06}, "Marcus's_barrier_eV": {"HSE06": 0.1, "DD-r²SCAN": 0.04, "HISS": 0.05, "r²SCAN": 0.14}, "absorbed_light_that_frees_the_carrier_eV": {"HSE06": 1.95, "DD-r²SCAN": 2.35, "HISS": 2.53}, "doubts_on_the_cross_section": "The coupling along the line is very weak, as it is where symmetry forbids it, so other vibrations, or a band just past the edge, may carry the capture. An attractive centre often captures much faster through its hydrogen-like states.", "direct_multiphonon_cross_section_at_300_K_cm²": {"HSE06": 1.6e-18, "DD-r²SCAN": 1.8e-17, "HISS": 1.6e-17, "r²SCAN": 2.1e-19}, "its_range_among_the_hybrids_in_decades": 1.1, "in_HSE06": {"coupling_eV_per_u½Å": 0.0014, "coupling_taken_at": "N_O–v_Zn(0)", "Sommerfeld_factor_at_300_K": 8.9, "coefficient_at_300_K_cm³_per_s": 3.7e-11, "cross_section_cm²": {"150 K": 2.7e-19, "450 K": 3.1e-18}, "its_activation_energy_near_300_K_eV": 0.05}}, "hole_capture": {"reaction": "N_O–v_Zn(0) + h⁺ → N_O–v_Zn(+1)", "centre": "neutral", "energy_released_eV": {"HSE06": 1.9, "DD-r²SCAN": 2.38, "HISS": 2.42, "r²SCAN": 0.93}, "barrier_rests_on_an_extended_curve_in": "HSE06 and DD-r²SCAN", "barrier_on_the_curves_eV": {"r²SCAN": 0.0}, "Marcus's_barrier_eV": {"HSE06": 0.05, "DD-r²SCAN": 0.14, "HISS": 0.11, "r²SCAN": 0.01}, "emitted_light_eV": {"HSE06": 0.6, "DD-r²SCAN": 1.0, "HISS": 0.93}, "its_width_at_0_K_eV": {"HSE06": 0.46, "DD-r²SCAN": 0.49, "HISS": 0.52}, "direct_multiphonon_cross_section_at_300_K_cm²": {"HSE06": 6.3e-18, "DD-r²SCAN": 1.3e-19, "HISS": 5.3e-19}, "its_range_among_the_hybrids_in_decades": 1.7, "in_HSE06": {"coupling_eV_per_u½Å": 0.0092, "coupling_taken_at": "N_O–v_Zn(0)", "Sommerfeld_factor_at_300_K": 1.0, "coefficient_at_300_K_cm³_per_s": 5.6e-11, "cross_section_cm²": {"150 K": 3.6e-18, "450 K": 9.7e-18}, "its_activation_energy_near_300_K_eV": 0.03}}, "agreement_between_methods": {"the_level_lies": {"in the gap's upper half": "HSE06, DD-r²SCAN, HISS and r²SCAN"}, "the_lower_barrier_on_the_curves_is": {"neither, within 0.05 eV or both too high": "HSE06", "the electron's": "DD-r²SCAN and HISS", "the hole's": "r²SCAN"}, "the_electron's_capture_is": {"not inverted": "HSE06, DD-r²SCAN, HISS and r²SCAN"}, "the_hole's_capture_is": {"inverted": "HSE06, DD-r²SCAN and HISS", "not inverted": "r²SCAN"}, "range_of_λ_among_the_hybrids_as_percent_of_its_mean": 13}, "atoms_in_HSE06": {"orbital_that_takes_the_carrier": "By Löwdin's projections at x = 0.5 and one k-point, which can make like atoms differ, it has 49% on N1 (mostly p), 24% on O1 (mostly p), 5% on Zn1 (mostly s) and 5% on Zn2 (mostly s), and 1% on the half of the atoms that is furthest from the defect.", "bonds_and_near_distances_that_change_most_Å_from_+1_to_0": ["Zn4–O1 2.439 → 2.067", "Zn3–O1 2.341 → 2.063", "Zn2–N1 2.217 → 1.990", "O3–O1 3.154 → 3.363", "Zn1–N1 2.189 → 1.990", "O2–O1 3.150 → 3.324", "O3–N1 3.223 → 3.388", "N1–O1 1.235 → 1.357", "O4–Zn2 1.937 → 2.018"], "shortest_distances_between_a_vacancy's_neighbours_Å": ["N–O 1.23 → 1.36 (3.24 in the perfect crystal)", "O–O 3.15 → 3.32 (3.24 in the perfect crystal)", "O–O 3.15 → 3.36 (3.21 in the perfect crystal)", "O–N 3.21 → 3.36 (3.24 in the perfect crystal)", "O–N 3.22 → 3.39 (3.21 in the perfect crystal)", "O–O 3.50 → 3.54 (3.21 in the perfect crystal)"], "columns": "atom | place at x = 0, in Å from the defect's middle | move to x = 1, in Å | moments at x = 0 and 1, in μB | Bader charges likewise", "nearest_atoms": ["N1 | 1.06 -0.34 -0.23 | 0.01 -0.12 -0.10 | 1.05 0.63 | -0.13 -0.47", "O1 | -0.17 -0.32 -0.19 | -0.12 -0.13 -0.13 | 0.61 0.24 | -0.62 -0.79", "O2 | 0.36 2.79 -0.16 | 0.00 0.03 -0.01 | 0.00 0.00 | -1.28 -1.28", "O3 | 0.36 0.80 2.71 | 0.00 0.00 0.03 | 0.00 0.00 | -1.29 -1.29", "Zn1 | 1.93 -2.18 0.58 | -0.06 0.13 0.00 | 0.08 0.03 | 1.29 1.25", "Zn2 | 1.92 -0.14 -2.26 | -0.05 0.06 0.15 | 0.08 0.03 | 1.29 1.25", "Zn3 | -1.19 -2.27 0.61 | 0.06 0.15 -0.06 | 0.03 0.01 | 1.30 1.30", "Zn4 | -1.20 -0.13 -2.40 | 0.07 0.00 0.21 | 0.02 0.01 | 1.30 1.31", "Zn5 | -3.16 1.01 0.67 | 0.02 -0.01 -0.01 | 0.00 0.00 | 1.27 1.27", "O4 | 1.97 -2.02 -2.73 | -0.01 0.02 -0.02 | 0.02 0.02 | -1.30 -1.30"]}, "curves_in_HSE06": {"columns": "x | Q in u½Å | the cell's energy in eV above its own minimum, of N_O–v_Zn(+1) | of N_O–v_Zn(0). Brackets mark a point that the curve leaves out, as one charge's electrons are changing their state there or before it, and a dash one that wasn't obtained.", "points": ["-1.46 | -5.16 | 2.392 | (3.483)", "-1.09 | -3.83 | 1.410 | (2.481)", "-0.72 | -2.55 | 0.609 | (1.690)", "-0.36 | -1.25 | 0.144 | (1.231)", "0.00 | 0.00 | 0.000 | (1.070)", "0.25 | 0.88 | 0.069 | 0.757", "0.50 | 1.76 | 0.276 | 0.355", "0.75 | 2.64 | 0.619 | 0.094", "1.00 | 3.52 | 1.096 | 0.000", "1.31 | 4.61 | (1.849) | 0.164", "1.58 | 5.58 | (2.523) | 0.627", "1.85 | 6.51 | – | 1.431", "2.11 | 7.43 | – | 2.637"]}, "host_crystal": {"primitive_cell_Å": ["3.2354 0.0000 0.0000", "-1.6177 2.8020 0.0000", "0.0000 0.0000 5.2115"], "supercell_matrix": [[2, 4, -1], [1, -3, -1], [-4, -3, -1]], "nearest_image_Å": 12.4, "means_over_directions_in_r²SCAN": {"optical_permittivity": 4.36, "static_permittivity": 9.08, "mean_longitudinal_optical_phonon_meV": 70}, "masses_of_one_band_and_valley_in_HSE06": {"electron": {"density_of_states": 0.25, "harmonic_mean": 0.25}, "hole": {"density_of_states": 1.7, "harmonic_mean": 0.7}}}, "notes_on_the_results": {"notes_with_values_in_HSE06_unless_they_name_another_method": ["This N_O–v_Zn(+1) lies 0.06 eV above the lowest that was found at that charge. The level between the two charges' lowest states is at 1.96 eV from the valence band's edge.", "N_O–v_Zn(0) is never the lowest charge (a negative U), by at least 0.12 eV: +1 and -2 are equal at 1.84 eV from the valence band's edge."]}, "run_times": ["HSE06 relaxation and search for lower electronic states in our DFT code, 3 runs (139 atoms): 20 to 31 s each on one H100.", "HSE06 in our DFT code: both charges' relaxations, the points of both curves, and the searches for lower electronic states (139 atoms): 203 s on one H100.", "HSE06 relaxation of the perfect supercell, and band edges in the primitive cell, in our DFT code (140 atoms): 13 s on one H200.", "HSE06 electron–phonon couplings with the band edges in our DFT code (139 atoms): 70 s on one H100.", "DD-r²SCAN in our DFT code: both charges' relaxations, the points of both curves, and the searches for lower electronic states (139 atoms): 297 s on one H100.", "DD-r²SCAN relaxation of the perfect supercell, and band edges in the primitive cell, in our DFT code (140 atoms): 17 s on one H200.", "HISS in our DFT code: both charges' relaxations, the points of both curves, and the searches for lower electronic states (139 atoms): 309 s on one H100.", "HISS relaxation of the perfect supercell, and band edges in the primitive cell, in our DFT code (140 atoms): 26 s on one H200.", "r²SCAN in our DFT code: both charges' relaxations, the points of both curves, and the searches for lower electronic states (139 atoms): 873 s on 32 vCPUs (AMD EPYC 9755).", "r²SCAN relaxation of the perfect supercell, and band edges in the primitive cell, in our DFT code (140 atoms): 12 s on 32 vCPUs (AMD EPYC)."]}